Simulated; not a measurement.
{"formula": "Ca2Pd4Bi3", "space_group": "Cmce", "property": "optical response and colour of a metal", "method": {"name": "r²SCAN", "program": "dft", "known_error": "In our tests on 21 metals, its reflectance near 633 nm missed the measured one by 4 percentage points in the median, but by 19 to 28 in copper, TiN and AuAl₂, and in an earlier test by 38 in VN."}, "notes": ["The spectrum is that of independent particles, without local fields or spin–orbit coupling. The free electrons' damping isn't calculated, but taken as 0.1 eV. The transitions between bands are smeared by 0.1 eV, and their lifetimes, which would smooth peaks and dips, are left out.", "A reflectance is a flat surface's at normal incidence, and the colour is that of its mirror reflection in daylight. They and ε are means over polarisations. The film is free-standing and has that mean ε, and the sunlight is AM1.5G. The sphere is far smaller than the wavelength, and a value for a range is a mean over photon energy.", "The lowest plasmon is taken as the first energy at which ε₁ rises through zero with an ε₂ under 2, or under 5 if that zero is sharp. The strongest peak of energy loss can lie far higher. Over 8 eV ε₁ often grazes zero, so the plasmon can be many eV wide, and another zero could have counted. Its energy hasn't been tested against measurement."], "values": {"unscreened_plasma_energy_of_free_electrons_eV": 3.24, "least_unscreened_plasma_energy_over_polarisations_eV": 3.18, "polarisation_of_plasmon_and_onset": "none, as they are those of the mean ε", "lowest_plasmon_eV": 11.63, "interband_onset_eV": null, "reflectance_percent": {"450 nm": 46, "550 nm": 48, "633 nm": 56, "650 nm": 57}, "permittivity_at_633_nm": {"ε1": -4.0, "ε2": 14}, "interband_ε2": {"0.5 eV": 71, "0.75 eV": 46, "1 eV": 38, "1.25 eV": 25, "1.5 eV": 19, "2 eV": 13, "3 eV": 10, "5 eV": 7.6}, "plasmonic_quality_−ε1/ε2_at_633_nm": 0.29, "colour_CIELAB": {"L*": 76, "a*": 4, "b*": 5, "C*": 6}, "sunlight_absorbed_by_an_opaque_piece_percent": 42, "daylight_through_a_10_nm_film_percent": 34, "width_of_hyperbolic_range_eV": 0.0, "absorption_of_a_small_sphere_in_water_um2_per_um3": {"400 to 700 nm": 21, "700 to 1350 nm": 6.1}, "mean_interband_ε2_from_800_to_2500_nm": 37}, "structure": {"cell": {"a": 6.391, "b": 17.136, "c": 7.444}, "sites": [["Ca", "8f", 0, 0.0986, 0.4093], ["Pd", "8e", 0.25, 0.4244, 0.25], ["Pd", "8f", 0, 0.1627, 0.0136], ["Bi", "4a", 0, 0, 0], ["Bi", "8e", 0.25, 0.2574, 0.25]], "relaxed_in": "r²SCAN", "starting_structure": "a calculated one from the Alexandria database"}, "ground_state": {"method": "r²SCAN", "program": "dft", "energy_above_hull_meV_per_atom": 48, "magnetic_order": "none"}, "notes_on_the_results": {"notes": ["The free electrons' plasma energy is 3.24 eV (3.3 along a, 3.2 along b and 3.3 along c). The mean ε₁ first rises through zero at 3.56 eV, but with an ε₂ of 8.4 that is too damped to count as a plasmon. The lowest zero that is sharp, or has little loss, is the plasmon at 11.63 eV.", "The mean ε₂ of the transitions between bands is already over 1 at 0.3 eV, the lowest energy that is looked at, so no onset is given. A clear window, in which it stays under 1 just above the plasmon, is looked for only where the plasmon lies under 5 eV.", "At 633 nm, by axis, ε is −7.8 + 12i along a, 0.61 + 16i along b and −4.9 + 14i along c. Depending on the polarisation, it reflects 62% along a, 50% along b and 56% along c, a contrast of 12 points.", "The absorption of a small sphere of it in water has no strong, clear peak between 0.5 and 5 eV, but rises to 63 μm² per μm³ by 5 eV. The sphere's plasmon needs ε₁ near −3.5 and a small ε₂.", "From 2.71 eV to 3.98 eV, ε₁ is negative for one polarisation and positive for another, and that is the widest of several such stretches. But to count as hyperbolic it has to be larger in size than ε₂ in both, and no such range is 0.05 eV wide. Within that stretch it comes nearest at 3.80 eV, where ε is −0.11 + 7.8i along a, −0.60 + 8.8i along b and 1.2 + 7.8i along c."]}, "run_times": {"this_property": ["r²SCAN single point with independent-particle optics (18 atoms, 160 k-points, 80-point k-mesh for the optics, 313 bands, k·p interpolation between the k-points): 2.4 min on 16 vCPUs (Intel Xeon)."]}}